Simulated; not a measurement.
{"formula": "TaMo2O8", "space_group": "Cm", "property": "pair of antisites", "of": {"defect": "Mo and Ta on each other's sites", "charge": 0}, "method": {"name": "r²SCAN+U (U = 2.7 eV on Mo) supercell, relaxed in a fixed cell", "program": "dft", "known_error": "It wasn't checked against measurement; in our tests larger cells changed it by up to 0.52 eV, and may change it by more where the two atoms aren't neighbours or leave their sites."}, "notes": ["Two nearby atoms of unlike elements, from among Mo and Ta, were exchanged in an antiferromagnetic supercell of 88 atoms that repeats every 11.8 Å, and all atoms were relaxed in the fixed cell.", "Only the neutral defect was calculated, though in a crystal with a gap a charged one may cost less.", "An element's sites are numbered in the order in which the structure lists them.", "The values leave out spin–orbit coupling.", "The remaining notes are on the crystal's structure and ground state.", "The gap in r²SCAN+U may be too narrow, but a U on Mo or W can also open a gap in a crystal that is really a metal.", "r²SCAN+U can choose the wrong magnetic order, or give one to a crystal that really has none.", "A U can give moments to a compound with one d electron that really has none, as it does the metal SrVO₃, and VO₂, whose ions really pair."], "caution": "Some of these results are doubtful; see the notes after them.", "structure": {"cell": {"a": 9.423, "b": 5.896, "c": 6.397, "beta": 96.24}, "sites": [["Ta", "2a", 0, 0, 0], ["Mo", "2a", 0.3617, 0, 0.3067], ["Mo", "2a", 0.6281, 0, 0.7107], ["O", "2a", 0.175, 0, 0.2404], ["O", "2a", 0.4055, 0, 0.5822], ["O", "2a", 0.6746, 0, 0.463], ["O", "2a", 0.8196, 0, 0.8572], ["O", "4b", 0.0837, 0.2287, 0.8494], ["O", "4b", 0.4309, 0.2476, 0.1986]], "relaxed_in": "r²SCAN+U (U = 2.7 eV on Mo)", "starting_structure": "a calculated one from the Alexandria database"}, "values": {"energy_to_exchange_two_nearby_atoms_eV": 0.06}, "ground_state": {"method": "r²SCAN+U", "program": "dft", "energy_above_hull_meV_per_atom": 44, "magnetic_order": "antiferromagnetic"}, "notes_on_the_results": {"notes": ["The cheapest pair is Mo2–Ta (3.78 Å), whose exchange takes 0.06 eV.", "The mean distance to the atoms that were nearest to each site goes from 1.69 to 1.82 Å with Ta on Mo2's site (1 O) and from 1.87 to 2.04 Å with Mo on Ta's site (3 O). The distances that shorten by 0.4 Å or more, to under 3.6 Å, are 1 Mo–O from 3.01 to 2.20 Å and 2 O–O from 3.07 to 2.65 Å. One O atom moves by 0.6 Å.", "The exchanged atoms' moments: Mo +1.5 μB, against −0.4 on its own site. Each is counted in a sphere whose size follows the atom's shortest bond, so part of a change can come from that. It has a net moment of 2.00 μB. The crystal's gap in r²SCAN+U is 1.67 eV, and the swap leaves no level deep in it, and no free electrons or holes. Its empty levels lie down to about 0.1 eV under the conduction band.", "With a U, electrons can settle in several states. Those beside the swap weren't fully searched, and no start moved an electron between atoms, so a lower state may have been missed.", "A learned potential (PET-OMat) finds the crystal itself ready to distort, which may be its own error, so DFT started from the undistorted crystal. Other minima weren't looked for, and one may be lower. Also relaxed: Mo2–Ta (3.75 Å), 0.57 eV higher; Mo1–Ta (3.85 Å), 0.93 eV higher; Mo1–Ta (3.74 Å), 1.00 eV higher."]}, "run_times": {"this_property": ["The learned potential PET-OMat, relaxations of a supercell with an antisite pair (88 atoms, 4 defect positions): 1.8 min on 16 vCPUs (Intel Xeon).", "r²SCAN+U relaxation in a fixed cell, 6 runs (88 atoms, 6 k-points, spin-polarised): from 2.3 min (14 steps) to 3.2 min (10 steps) on 16 vCPUs (Intel Xeon), summing to 16 min.", "r²SCAN+U single point, 18 runs (spin-polarised): from 21 s (22 atoms, 64 k-points) to 88 s (88 atoms, 6 k-points) on 16 vCPUs (Intel Xeon), summing to 18 min.", "r²SCAN+U single point (22 atoms, 24 k-points, spin-polarised): 15 s on 4 vCPUs (Intel Xeon).", "Together these used 9.6 vCPU-hours.", "Its runs, timed or not, include those on the perfect crystal."]}}